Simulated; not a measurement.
{"formula": "Pa7Tl", "space_group": "Fm-3m", "property": "plasma frequency and Fermi velocity", "method": {"name": "r²SCAN", "program": "The DFT code and BoltzTraP2 26.3.1", "known_error": "In our tests on 28 metals, its plasma frequencies missed the measured ones by 13% in the median and were mostly too high, most of all in the magnets Fe and FeSn, at 1.7 and 2.6 times the measured."}, "notes": ["BoltzTraP2 interpolated the bands from 12341 irreducible k-points. The sums over the Fermi surface are at 300 K, without spin–orbit coupling. The plasma frequency is Drude's, unscreened. All electrons are taken to have one mean free path λ, which isn't calculated. Correlations that make electrons heavier are left out.", "In reality an actinide's 5f bands are much changed by spin–orbit coupling and by correlation, which are left out, so these figures are only a rough guide wherever those bands reach the Fermi level.", "The remaining notes are on the crystal's structure and ground state.", "Few compounds of Pa have been made, so a missing competing phase is likelier than usual.", "DFT can miss strong correlation in the 5f bands of protactinium, so the real states at the Fermi level may be quite different."], "structure": {"cell": {"a": 9.241}, "sites": [["Pa", "4a", 0, 0, 0], ["Pa", "24d", 0, 0.25, 0.25], ["Tl", "4b", 0.5, 0.5, 0.5]], "relaxed_in": "r²SCAN", "starting_structure": "a calculated one from the Alexandria database"}, "values": {"plasma_frequency_eV": 4.35, "rms_fermi_velocity_1e5_m_per_s": 3.25, "resistivity_times_mean_free_path_1e-16_ohm_m2": 9.45}, "ground_state": {"method": "r²SCAN", "program": "dft", "energy_above_hull_meV_per_atom": 10, "magnetic_order": "none"}, "notes_on_the_results": {"notes": ["On their own k-mesh, these sums have 1.69 states per eV and atom at the Fermi level."]}, "run_times": {"this_property": ["r²SCAN single point with band energies, 3 runs (8 atoms, 6×6×6 k-mesh): from 21 s (bands at 20 k-points) to 30 s (bands at 104 k-points) on 4 vCPUs (Intel Xeon), summing to 76 s.", "r²SCAN single point with band energies, 24 runs (8 atoms, 6×6×6 k-mesh): from 10 s (bands at 320 k-points) to 73 s (bands at 1,371 k-points) on 16 vCPUs, summing to 13 min.", "BoltzTraP2, band interpolation and Boltzmann transport, 6 runs (8 atoms): from 6 s (15 bands, 45 irreducible k-points) to 48 s (15 bands, 1,661 irreducible k-points) on 4 vCPUs (Intel Xeon), summing to 93 s.", "BoltzTraP2, band interpolation and Boltzmann transport, 2 runs (8 atoms, 15 bands): 4.1 min (4,495 irreducible k-points) and 29 min (12,341 irreducible k-points) on 32 vCPUs.", "Together these used 22 vCPU-hours."]}}